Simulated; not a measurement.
{"formula": "Sc2Cu3Ga", "space_group": "Fmmm", "property": "relaxed structure and formation energy", "method": {"name": "r²SCAN", "program": "dft", "known_error": "On alloys and other crystals with few anions or none in our tests, it missed measured formation enthalpies by 0.05 eV per atom and volumes by 1.5% on average. Its competing phases and elements may have used any of our builds. Put on one zero, their energies agreed within 0.13 meV per atom in nine of ten, but about one magnetic run in fifty ended in another state."}, "notes": ["A learned potential took the relaxation's first steps, and DFT finished it. No distortion of lower symmetry was looked for, except any that an order of spins or orbitals brings, so the crystal may be unstable against one.", "The hull is built from a list of measured and predicted phases of these elements, in the same method. Most of those were relaxed by a learned potential and then loosely by DFT, which in a few left the potential's cell as it was.", "In our tests the cohesive energies of 22 transition metals missed by 0.4 eV per atom on average, and a compound carries its elements' errors in proportion.", "The states at the Fermi level are averaged over about 0.1 eV.", "A label such as Sc1 counts that element's sites, in the structure's order.", "The formation energy is relative to hcp Sc (ferromagnetic in r²SCAN, unlike the real metal; the moments lower that metal by about 40 meV per Sc atom), fcc Cu and α-Ga.", "Our list of phases has no other structure of this formula, so none was compared."], "values": {"formation_energy_eV_per_atom": -0.348, "energy_above_hull_meV_per_atom": 55, "cohesive_energy_eV_per_atom": 4.11, "band_gap_eV": 0.0, "states_at_fermi_level_per_eV_per_atom": 0.6, "unenhanced_sommerfeld_coefficient_mJ_per_K2_per_mol_of_atoms": 1.42, "density_g_per_cm3": 6.12, "volume_Å3_per_atom": 15.84, "magnetic_order": "none", "dimensions_of_bonding": 3, "is_polar": false, "nearest_neighbours_Å": {"Cu–Ga": 2.43, "Cu–Cu": 2.44, "Sc–Cu": 2.87}, "neighbours": {"Sc1": "8 Cu (4 at 2.88 and 4 at 2.89 Å), 4 Ga at 2.89 Å and 2 Sc at 3.06 Å", "Sc2": "10 Cu (6 at 2.87 and 4 at 2.90 Å), 2 Ga at 2.89 Å and 2 Sc at 3.00 and 3.13 Å", "Cu1": "2 Cu at 2.45 Å, 3 Ga (1 at 2.45 and 2 at 3.06 Å) and 6 Sc (2 at 2.87 and 4 at 2.88 Å)", "Cu2": "1 Ga at 2.43 Å, 4 Cu (1 at 2.44, 1 at 2.45 and 2 at 3.06 Å) and 6 Sc (2 at 2.87, 2 at 2.89 and 2 at 2.90 Å)", "Ga": "5 Cu (2 at 2.43, 1 at 2.45 and 2 at 3.06 Å) and 6 Sc at 2.89 Å"}, "shortest_distances_of_other_pairs_Å": {"Ga–Ga": 3.94}, "lowest_mixture_of_other_formulas": [{"formula": "ScCu2", "space_group": "I4/mmm", "share_of_atoms": 0.5, "formation_energy_eV_per_atom": -0.245, "structure_is_from": "the Materials Project"}, {"formula": "ScCuGa", "space_group": "Imm2", "share_of_atoms": 0.5, "formation_energy_eV_per_atom": -0.561, "structure_is_from": "Alexandria"}], "energy_above_that_mixture_meV_per_atom": 55}, "structure": {"cell": {"a": 6.128, "b": 8.456, "c": 14.671}, "sites": [["Sc", "8f", 0.25, 0.25, 0.25], ["Sc", "8g", 0.2447, 0, 0], ["Cu", "8i", 0, 0, 0.1669], ["Cu", "16m", 0, 0.2494, 0.4168], ["Ga", "8i", 0, 0, 0.3341]], "relaxed_in": "r²SCAN", "before_relaxation": {"source": "a calculated one from the Alexandria database", "space_group": "Fmmm", "cell": {"a": 6.188, "b": 8.513, "c": 14.824}, "sites": [["Sc", "8f", 0.25, 0.25, 0.25], ["Sc", "8g", 0.2449, 0, 0], ["Cu", "8i", 0, 0, 0.1672], ["Cu", "16m", 0, 0.2497, 0.417], ["Ga", "8i", 0, 0, 0.3339]]}}, "notes_on_the_results": {"notes": ["No lower state came from starting with parallel or opposed spins."]}, "run_times": {"relaxation_and_ground_state": ["The learned potential PET-MAD, first guess at the structure, which DFT may not use (12 atoms): 7 s on 4 vCPUs (AMD EPYC).", "r²SCAN single point, 9 runs (12 atoms): from 16 s (189 k-points, light settings) to 56 s (189 k-points, spin-polarised, light settings) on 4 vCPUs (Intel Xeon), summing to 4.9 min.", "r²SCAN single point, 3 runs: from 11 s (12 atoms, 504 k-points) to 23 s (24 atoms, 96 k-points, spin-polarised, light settings) on 16 vCPUs, summing to 45 s.", "r²SCAN relaxation (12 atoms, 245 k-points, 4 steps): 15 s on 16 vCPUs (Intel Xeon).", "r²SCAN single point with band energies (12 atoms, 240 k-points, bands at 206 k-points): 17 s on 16 vCPUs (Intel Xeon).", "Together these used 41 vCPU-minutes."]}}